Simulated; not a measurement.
{"formula": "SmOF", "space_group": "R-3m", "property": "point defect", "of": {"defect": "Zr on Sm's site"}, "method": {"name": "HSE06 supercell at one k-point, with the atoms held where r²SCAN left them after a search in PBEsol, and corrected for its size", "program": "VASP 6.6.1, with our DFT code for the band gap and the permittivities, and pydefect 0.10.1 for the correction"}, "notes": ["Charges from +1 to −1 were calculated, in a supercell of 66 atoms whose images lie 10.3 Å apart. There, at one mean-value k-point, away from Γ, VASP relaxed eleven defect structures with PBEsol, and then, with r²SCAN, the best at each charge that the defect held. A relaxation stops, often at its first step in the second functional, once it is predicted to gain under 4 meV more in the first or 8 meV in the second, and that gain is counted. One that runs out of steps may have up to 50 meV left. The size correction (after Kumagai and Oba) uses a static permittivity of 11.7 to 12.7 by axis.", "Where Zr has a partly filled d or f shell, its levels are less sure, since its structures and spins come from semilocal functionals, and a hybrid too can misplace such a shell.", "Each charge's spin was chosen at a k-point that splits degenerate levels, and in PBEsol unless another came close there, so a higher one may be the true one. Only the nearest neighbours are listed, so longer bonds may be left out.", "The remaining notes are on the crystal's structure and ground state.", "Sm is calculated as trivalent, with its 4f electrons held in the core, so their moment and levels are left out. Its PAW file is pslibrary's, regenerated with an added f projector that was set by agreement with VASP.", "Sm's empty 4f level may really lie below the conduction band, and narrow the gap.", "The gap in r²SCAN is usually too narrow, unless a real 4f level lies inside it."], "caution": "Some of these results are doubtful; see the notes after them.", "values": {"host_band_gap_eV": 6.24, "stable_charges": [1, 0, -1], "transition_levels": [{"charges": "+1/0", "above_valence_band_eV": 5.36, "below_conduction_band_eV": 0.88}, {"charges": "0/-1", "above_valence_band_eV": 5.49, "below_conduction_band_eV": 0.75}]}, "structure": {"cell": {"a": 3.898, "c": 19.401}, "sites": [["Sm", "6c", 0, 0, 0.2419], ["O", "6c", 0, 0, 0.1215], ["F", "6c", 0, 0, 0.3697]], "relaxed_in": "r²SCAN", "starting_structure": "a calculated one from the Materials Project"}, "ground_state": {"method": "r²SCAN", "program": "our DFT code", "energy_above_hull_meV_per_atom": 0, "magnetic_order_without_4f_moments": "none"}, "notes_on_the_results": {"notes": ["VASP then ran HSE06 on three of the defect's structures and on the perfect cell, with the atoms held. Those are the states that were stable in r²SCAN or might become so, with any other spin that lay lowest in PBEsol but that neither of the two could hold, and the hybrid hasn't tested any other charge. The valence-band top is the perfect cell's highest level, moved by r²SCAN's step from its k-point to the true top, and the gap of 6.2 eV is HSE06's by our DFT code. The 4f electrons of Sm are held in the core, so any band edge, level or trapping that they would bring is left out.", "As the Fermi level rises through the gap, the defect's charge goes from +1 to 0, then −1. (+1/0) lies 5.36 eV above the valence-band top and 0.88 eV below the conduction-band bottom. (0/−1) lies 5.49 eV above the valence-band top and 0.75 eV below the conduction-band bottom.", "Counting from the valence-band top, the study from r²SCAN's energies, in the same gap, has (+1/0) at 5.31 eV; (0/−1) at 5.50 eV.", "At a charge of +1, it has 4 O at 2.06 to 2.10 Å and 4 F at 2.53 to 2.58 Å, where Sm had 4 O at 2.33 Å and 4 F at 2.49 Å. At a charge of 0, with one unpaired electron and 67% of the atoms' spin on one Zr, it has 4 O at 2.10 to 2.21 Å and 2 F at 2.40 to 2.56 Å, where Sm had 4 O at 2.33 Å and 4 F at 2.49 Å (of which 2 F are now 2.70 Å away). At a charge of −1, it has 4 O at 2.08 to 2.31 Å and 1 F at 2.31 Å, where Sm had 4 O at 2.33 Å and 4 F at 2.49 Å (of which 3 F are now 2.76 to 2.89 Å away), and lies 0.4 Å off the site.", "The charge 0 is stable by only 0.06 eV, which is within this method's error, so it may not be stable at all. In the study in r²SCAN, the last electron at a charge of −1 is bound hardly more deeply, if at all, than one that traps itself in the perfect crystal, which gains perhaps 0.60 eV with its self-interaction avoided. So it may belong or pass to the host, and that charge may not be stable. HSE06 often makes so wide a gap too narrow, by a few tenths of an eV or, in the widest, by over 2 eV, so levels may lie further from one edge or both than is given, and one just inside the true gap may be missed."], "on_the_method": {"known_error": "Twenty donors' levels were 0.13 eV from measured ones on average, but the eight deeper than 0.1 eV were 0.3 off and the worst 1.2."}}, "run_times": {"this_property": ["Our DFT code, r²SCAN single point (6 atoms, 108 k-points): 3 s on 4 vCPUs (Intel Xeon 6975P-C).", "Our DFT code, HSE06 single point with band energies (6 atoms, 64 k-points, bands at 2 k-points): 18 s on 16 vCPUs (Intel Xeon).", "Our DFT code, r²SCAN single point with band energies (6 atoms, 256 k-points, bands at 4 k-points): 9 s on 4 vCPUs (Intel Xeon Platinum 8259CL).", "Our DFT code, r²SCAN DFPT Γ-point phonons, permittivity and Born charges with their ground state (6 atoms, 108 k-points): 70 s on 4 vCPUs (AMD EPYC).", "pydefect, finite-size charge corrections, 12 runs: 2 to 3 s each on 4 vCPUs, summing to 33 s.", "Its runs, timed or not, include those on the perfect crystal, and the semilocal search for the defect's structures."]}}